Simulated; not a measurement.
{"formula": "Mg2PtZn", "space_group": "Cmcm", "property": "orbital make-up of the electronic states", "method": {"name": "r²SCAN, with Löwdin's projections of the states", "program": "our DFT code", "known_error": "In our tests on 61 crystals, our DFT code and VASP agreed within 0.05 eV on a centre and 1 point on a share nine times in ten, but another choice of orbitals often changes a share by 10 to 60% of itself, and typically moves a centre by 0.1 eV, or by 0.3 for an early metal's d and 0.7 for a metal's p."}, "notes": ["Our DFT code projects the states on free atoms' orbitals, made orthogonal by Löwdin's method, and our own script averages over energy, so counts and shares are approximate.", "A shell's centre is the mean energy of the middle 80% of its filled states, over all its element's atoms, and its marks are the means around their 10% and 90% points. Its count includes its share of the bonds, so a formally empty shell has one too.", "In our tests against measurement (in arXiv:1505.05245 and arXiv:2007.11150), r²SCAN put the d states of Zn and Cd 1.6 to 3.2 eV too high.", "Energies are from the Fermi level, and states are counted down to −12 eV, or −17 for Zn 3d. A shell may have gaps between its marks, so its centre is a mean and needn't be a level. Weight in a distant band can pull a mark far out, and the centre too.", "Densities of states are of both spins, and are converged to about 5%, except beside narrow peaks and in dips. Those at the Fermi level are averaged over about 0.1 eV, so beside a steep edge they take in its tail.", "These states are calculated without spin–orbit coupling, which would split Pt 5d."], "caution": "Some of these results are doubtful; see the notes after them.", "values": {"filled_shells": {"Pt 5d": {"electrons_per_atom": 9.4, "centre_eV": -3.5, "lower_mark_eV": -4.6, "upper_mark_eV": -2.4}, "Zn 3d": {"electrons_per_atom": 10.0, "centre_eV": -7.65, "lower_mark_eV": -8.1, "upper_mark_eV": -7.2}}, "states_at_the_fermi_level_per_eV_per_atom": 0.34, "mean_states_per_eV_per_atom_in_ranges_from_the_fermi_level": {"−1.5 to 0 eV": 0.33, "−0.3 to 0 eV": 0.38, "0 to 0.3 eV": 0.32, "0 to 1.5 eV": 0.25}, "shares_at_the_fermi_level_percent": {"Pt 5d": 15, "Zn 3d": 1, "the rest": 85}, "states_at_the_fermi_level_per_eV_per_atom_of_its_element": {"Pt 5d": 0.2, "Zn 3d": 0.008}}, "structure": {"cell": {"a": 8.077, "b": 6.776, "c": 4.951}, "sites": [["Mg", "8g", 0.1827, 0.3463, 0.25], ["Pt", "4c", 0, 0.6752, 0.25], ["Zn", "4a", 0, 0, 0]], "relaxed_in": "r²SCAN", "starting_structure": "a guess, made by putting other elements into another crystal's structure, and relaxing or resizing it with learned potentials"}, "ground_state": {"method": "r²SCAN", "program": "our DFT code", "energy_above_hull_meV_per_atom": 0, "magnetic_order": "none"}, "notes_on_the_results": {"notes": ["Within 1.5 eV of the Fermi level the density of states, per eV and atom and averaged over about 0.1 eV, is highest (0.42) at −0.35 eV. Within 1.5 eV of the Fermi level it is lowest (0.21) at +1.05 eV.", "The rest of the states lies in shells that aren't named, such as most elements' outer s, or in no orbital, as between the atoms. At the Fermi level it is so large that the named shells are a poor description. Most metals' empty p shells aren't projected on, so their neighbours' counts and shares take in part of that weight."]}, "run_times": {"this_property": ["Our DFT code, r²SCAN single point with density of states (8 atoms, 7×7×7 k-mesh, 13×13×13 k-mesh for the density of states): 17 s on 16 vCPUs (AMD EPYC)."]}}